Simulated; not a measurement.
{"formula": "Nb2BSb", "space_group": "P6_3/mmc", "property": "orbital make-up of the electronic states", "method": {"name": "r²SCAN, with Löwdin's projections of the states", "program": "our DFT code", "known_error": "In our tests on 61 crystals, our DFT code and VASP agreed within 0.05 eV on a centre and 1 point on a share nine times in ten, but another choice of orbitals often changes a share by 10 to 60% of itself, and typically moves a centre by 0.1 eV, or by 0.3 for an early metal's d and 0.7 for a metal's p."}, "notes": ["Our DFT code projects the states on free atoms' orbitals, made orthogonal by Löwdin's method, and our own script averages over energy, so counts and shares are approximate.", "A shell's centre is the mean energy of the middle 80% of its filled states, over all its element's atoms, and its marks are the means around their 10% and 90% points. Its count includes its share of the bonds, so a formally empty shell has one too.", "Energies are from the Fermi level, and states are counted down to −17 eV. A shell may have gaps between its marks, so its centre is a mean and needn't be a level. Weight in a distant band can pull a mark far out, and the centre too.", "Densities of states are of both spins, and are converged to about 5%, except beside narrow peaks and in dips. Those at the Fermi level are averaged over about 0.1 eV, so beside a steep edge they take in its tail.", "The rest of the states lies in shells that aren't named, such as most elements' outer s, or in no orbital, as between the atoms. Most metals' empty p shells aren't projected on, so their neighbours' counts and shares take in part of that weight.", "These states are calculated without spin–orbit coupling, which would split Sb 5p."], "structure": {"cell": {"a": 3.439, "c": 12.894}, "sites": [["Nb", "4f", "1/3", "2/3", 0.5903], ["B", "2a", 0, 0, 0], ["Sb", "2c", "1/3", "2/3", 0.25]], "relaxed_in": "r²SCAN", "starting_structure": "a calculated one from the Open Quantum Materials Database"}, "values": {"filled_shells": {"Nb 4d": {"electrons_per_atom": 4.2, "centre_eV": -2.8, "lower_mark_eV": -6.5, "upper_mark_eV": -0.7}, "B 2p": {"electrons_per_atom": 2.5, "centre_eV": -2.97, "lower_mark_eV": -4.8, "upper_mark_eV": -1.8}, "Sb 5s": {"electrons_per_atom": 1.5, "centre_eV": -10.07, "lower_mark_eV": -11.8, "upper_mark_eV": -6.1}, "Sb 5p": {"electrons_per_atom": 3.3, "centre_eV": -3.58, "lower_mark_eV": -6.3, "upper_mark_eV": -1.1}}, "states_at_the_fermi_level_per_eV_per_atom": 0.32, "mean_states_per_eV_per_atom_in_ranges_from_the_fermi_level": {"−1.5 to 0 eV": 0.44, "−0.3 to 0 eV": 0.36, "0 to 0.3 eV": 0.29, "0 to 1.5 eV": 0.46}, "shares_at_the_fermi_level_percent": {"Nb 4d": 64, "Sb 5p": 22, "B 2p": 9, "Sb 5s": 2, "the rest": 3}, "states_at_the_fermi_level_per_eV_per_atom_of_its_element": {"Nb 4d": 0.41, "B 2p": 0.12, "Sb 5s": 0.025, "Sb 5p": 0.28}}, "ground_state": {"method": "r²SCAN", "program": "our DFT code", "energy_above_hull_meV_per_atom": 75, "magnetic_order": "none"}, "notes_on_the_results": {"notes": ["Within 1.5 eV of the Fermi level the density of states, per eV and atom and averaged over about 0.1 eV, is highest (0.70) at the upper end of that range. Within 1.5 eV of the Fermi level it is lowest (0.27) at the lower end of that range."]}, "run_times": {"this_property": ["Our DFT code, r²SCAN single point with density of states (8 atoms, 432 k-points, 2,420-point k-mesh for the density of states): 23 s on 4 vCPUs (AMD EPYC)."]}}